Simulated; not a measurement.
{"formula": "La5AgTe4", "space_group": "Immm", "property": "optical response and colour of a metal", "method": {"name": "r²SCAN+rVV10", "program": "dft", "known_error": "In our tests on 21 metals, its reflectance near 633 nm missed the measured one by 4 percentage points in the median, but by 19 to 28 in copper, TiN and AuAl₂, and in an earlier test by 38 in VN."}, "notes": ["The spectrum is that of independent particles, without local fields or spin–orbit coupling. The free electrons' damping isn't calculated, but taken as 0.1 eV. The transitions between bands are smeared by 0.1 eV, and their lifetimes, which would smooth peaks and dips, are left out.", "A reflectance is a flat surface's at normal incidence, and the colour is that of its mirror reflection in daylight. They and ε are means over polarisations. The film is free-standing and has that mean ε, and the sunlight is AM1.5G. The sphere is far smaller than the wavelength, and a value for a range is a mean over photon energy. The dip is the lowest clear local minimum from 390 to 750 nm, and its place is only rough.", "r²SCAN+rVV10 misplaces the f levels of La, so the transitions from or to them are unreliable.", "The lowest plasmon is taken as the first energy at which ε₁ rises through zero with an ε₂ under 2, or under 5 if that zero is sharp. The strongest peak of energy loss can lie far higher. Over 8 eV ε₁ often grazes zero, so the plasmon can be many eV wide, and another zero could have counted. Its energy hasn't been tested against measurement."], "values": {"unscreened_plasma_energy_of_free_electrons_eV": 2.25, "least_unscreened_plasma_energy_over_polarisations_eV": 1.48, "polarisation_of_plasmon_and_onset": "along a", "lowest_plasmon_eV": 10.66, "interband_onset_eV": null, "reflectance_percent": {"450 nm": 23, "550 nm": 19, "633 nm": 26, "650 nm": 28}, "permittivity_at_633_nm": {"ε1": 0.7, "ε2": 4.0}, "dip_in_reflectance": {"wavelength_nm": 570, "reflectance_percent": 19}, "interband_ε2": {"0.5 eV": 51, "0.75 eV": 41, "1 eV": 23, "1.25 eV": 12, "1.5 eV": 6.5, "2 eV": 3.9, "3 eV": 4.1, "5 eV": 9.0}, "colour_CIELAB": {"L*": 53, "a*": 6, "b*": -4, "C*": 7}, "sunlight_absorbed_by_an_opaque_piece_percent": 54, "daylight_through_a_10_nm_film_percent": 67, "width_of_hyperbolic_range_eV": 0.0, "absorption_of_a_small_sphere_in_water_um2_per_um3": {"400 to 700 nm": 19, "700 to 1350 nm": 16}, "mean_interband_ε2_from_800_to_2500_nm": 25}, "structure": {"cell": {"a": 4.481, "b": 6.468, "c": 22.946}, "sites": [["Ag", "2a", 0, 0, 0], ["La", "2d", 0.5, 0, 0.5], ["La", "4j", 0.5, 0, 0.0948], ["La", "4j", 0.5, 0, 0.3001], ["Te", "4i", 0, 0, 0.1979], ["Te", "4i", 0, 0, 0.3992]], "relaxed_in": "r²SCAN+rVV10", "starting_structure": "a calculated one from the Alexandria database"}, "ground_state": {"method": "r²SCAN+rVV10", "program": "dft", "energy_above_hull_meV_per_atom": 31, "magnetic_order": "none"}, "notes_on_the_results": {"notes": ["The free electrons' plasma energy is 2.25 eV (2.8 along a, 1.5 along b and 2.3 along c). The plasmon is given for light polarised along a, where the crystal conducts best. That polarisation's ε₁ first rises through zero at 1.78 eV, but with an ε₂ of 4.6 that is too damped to count as a plasmon. With such a loss a zero counts only if its width is under a fifth of its energy, and this one's width is 0.79 eV. The lowest zero that is sharp, or has little loss, is the plasmon at 10.66 eV.", "Up to 8 eV, the mean ε₂ of the transitions between bands has a local peak of 9.0 at 5.0 eV. For light polarised along a, the ε₂ of the transitions between bands is already over 1 at 0.3 eV, the lowest energy that is looked at, so no onset is given. A clear window, in which it stays under 1 just above the plasmon, is looked for only where the plasmon lies under 5 eV.", "At 633 nm, by axis, ε is 1.4 + 4.8i along a, −0.79 + 3.4i along b and 1.5 + 3.7i along c. Depending on the polarisation, it reflects 25% along a, 32% along b and 20% along c, a contrast of 12 points.", "Between 0.5 and 5 eV, a small sphere of it in water absorbs with its most prominent peak at 1.67 eV, where its cross-section for each volume is 36 μm² per μm³ and ε is −2.4 + 3.2i for the polarisation that absorbs most. The sphere's plasmon needs ε₁ near −3.5 and a small ε₂.", "From 0.3 eV, the lowest energy that is looked at, to 0.84 eV, ε₁ is negative for one polarisation and positive for another, and that is the widest of several such stretches. But to count as hyperbolic it has to be larger in size than ε₂ in both, and no such range is 0.05 eV wide. Within that stretch it comes nearest at 0.44 eV, where ε is −40 + 63i along a, 21 + 32i along b and −15 + 89i along c."]}, "run_times": {"this_property": ["r²SCAN+rVV10 single point with independent-particle optics (10 atoms, 240 k-points, 120-point k-mesh for the optics, 219 bands, k·p interpolation between the k-points): 71 s on 16 vCPUs (AMD EPYC)."]}}